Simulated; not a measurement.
{"material": "amorphous Co₇₆P₂₄", "nominal_atomic_percent": {"Co": 76.0, "P": 24.0}, "how_its_cells_were_made": "The learned potential PET-OMat-S 1.0 cooled 4 melts of about 100 atoms (starting temperature 1600 to 1800 K) at 18 to 19 K/ps, with its pressure corrected to DFT's, to 45% of their starting temperature, and then to 300 K in a few ps. VASP, in r²SCAN at one k-point, with collinear spin from a ferromagnetic start, then relaxed each glass's atoms and volume at 0 K. So fast a quench leaves more disorder than a real glass has, and the composition may really crystallise or unmix.", "cell": "Number 4 of 4. One cell's values scatter about the glass's.", "atoms_in_the_cell": {"Co": 76, "P": 24}, "structure": {"method": "A learned potential's quench, relaxed in r²SCAN by VASP.", "cubic_cell_side_angstrom": 10.287, "positions_angstrom": {"Co": [[1.47, 0.91, 7.68], [4.25, 2.06, 0.24], [8.87, 5.85, 5.17], [4.79, 8.49, 8.55], [6.85, 0.49, 4.11], [7.13, 7.69, 5.19], [2.98, 0.29, 5.51], [9.29, 7.68, 6.58], [4.21, 9.77, 0.15], [9.0, 7.08, 1.54], [9.43, 3.98, 1.43], [7.39, 5.46, 0.83], [4.91, 6.65, 3.83], [6.72, 9.14, 10.01], [3.45, 7.13, 10.07], [10.18, 5.85, 3.19], [2.96, 6.97, 7.54], [7.43, 6.01, 3.23], [1.03, 1.81, 5.31], [4.9, 1.56, 5.05], [5.33, 4.64, 2.24], [3.19, 2.62, 6.44], [6.65, 3.13, 4.37], [2.32, 9.09, 8.82], [6.57, 3.08, 0.25], [5.62, 9.93, 6.53], [2.95, 7.82, 4.91], [1.13, 9.78, 4.14], [0.74, 3.52, 3.49], [3.58, 8.43, 2.4], [0.26, 8.99, 2.01], [2.72, 1.94, 3.7], [5.23, 5.27, 10.18], [9.63, 5.39, 7.73], [1.02, 6.3, 5.61], [6.05, 1.08, 8.92], [0.94, 4.58, 9.74], [4.96, 3.44, 8.67], [5.51, 1.98, 2.52], [6.18, 5.36, 5.35], [8.37, 0.74, 9.86], [9.18, 8.05, 3.89], [8.8, 3.97, 3.87], [1.74, 6.82, 1.68], [0.34, 1.32, 2.71], [9.12, 3.23, 9.29], [8.84, 1.88, 4.84], [5.3, 5.9, 7.76], [0.53, 7.54, 9.92], [8.33, 9.84, 5.86], [6.94, 8.14, 7.57], [3.73, 5.48, 5.79], [2.54, 5.55, 3.58], [1.71, 2.54, 1.06], [5.62, 9.73, 2.09], [6.93, 1.61, 6.36], [7.93, 3.85, 6.38], [7.24, 4.88, 8.74], [8.42, 7.22, 9.24], [1.77, 4.76, 7.3], [3.94, 0.86, 7.92], [0.59, 0.15, 10.27], [2.31, 0.28, 1.82], [9.77, 9.43, 8.22], [5.04, 9.09, 4.4], [5.43, 3.48, 6.47], [9.3, 1.64, 7.26], [10.22, 3.83, 5.88], [1.39, 8.71, 6.5], [5.02, 7.49, 6.14], [3.07, 4.63, 0.7], [4.3, 3.79, 4.29], [8.04, 9.48, 1.93], [8.13, 1.77, 2.14], [5.78, 7.32, 1.41], [2.62, 2.95, 8.84]], "P": [[7.57, 6.13, 6.97], [1.15, 4.74, 1.7], [7.28, 2.75, 8.27], [3.54, 9.04, 6.87], [9.78, 1.96, 0.65], [3.92, 6.3, 1.84], [7.57, 10.21, 7.91], [6.43, 0.89, 0.78], [3.39, 5.11, 8.76], [0.78, 7.07, 7.84], [7.32, 3.78, 2.28], [6.26, 7.04, 9.55], [9.12, 8.97, 0.09], [3.7, 3.09, 2.1], [2.1, 8.73, 0.69], [9.12, 0.02, 3.59], [0.55, 3.05, 7.97], [2.54, 0.93, 9.73], [9.25, 5.39, 9.97], [3.98, 0.25, 3.24], [6.78, 8.2, 3.13], [0.1, 0.03, 6.14], [1.16, 7.6, 3.66], [2.07, 4.05, 5.14]]}}, "density": {"method": "The volume that VASP's r²SCAN gave after the learned potential's quench.", "known_error": "Against 31 measured amorphous metals it was 3% high on average, and its root-mean-square error in a change was 9%.", "g_per_cm3": 7.97}}